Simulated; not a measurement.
{"formula": "TiFe2Pd6", "space_group": "Fmmm", "property": "plasma frequency and Fermi velocity", "method": {"name": "r²SCAN", "program": "The DFT code and BoltzTraP2 26.3.1", "known_error": "In our tests on 28 metals, its plasma frequencies missed the measured ones by 13% in the median and were mostly too high, most of all in the magnets Fe and FeSn, at 1.7 and 2.6 times the measured."}, "notes": ["BoltzTraP2 interpolated the bands from 259 irreducible k-points. The sums over the Fermi surface are at 300 K, without spin–orbit coupling. The plasma frequency is Drude's, unscreened. All electrons are taken to have one mean free path λ, which isn't calculated. Correlations that make electrons heavier are left out.", "These are the figures of the magnetic order that is given, and can change much with that order.", "The remaining notes are on the crystal's structure and ground state.", "r²SCAN puts the magnetic metals Cr, Fe and Co too low in energy beside many of their compounds, so one that has been made can seem unstable, most of all where that element is among its competing phases.", "r²SCAN can give a metal moments that are too large, or that the real one lacks, and can choose the wrong order."], "caution": "The crystal's structure or ground state is in some doubt; see the notes after the results.", "structure": {"cell": {"a": 4.399, "b": 9.09, "c": 13.17}, "sites": [["Ti", "4a", 0, 0, 0], ["Fe", "8i", 0, 0, 0.3322], ["Pd", "8h", 0, 0.3455, 0], ["Pd", "16m", 0, 0.1539, 0.1662]], "relaxed_in": "r²SCAN", "starting_structure": "a calculated one from the Alexandria database"}, "values": {"plasma_frequency_eV": 4.1, "rms_fermi_velocity_1e5_m_per_s": 4.51, "resistivity_times_mean_free_path_1e-16_ohm_m2": 15.2, "lowest_plasma_frequency_eV": 3.83, "highest_plasma_frequency_eV": 4.52, "resistivity_times_mean_free_path_along_best_axis_1e-16_ohm_m2": 12.9, "resistivity_times_mean_free_path_along_worst_axis_1e-16_ohm_m2": 16.7, "spin_polarisation_of_current_percent": 12}, "ground_state": {"method": "r²SCAN", "program": "dft", "energy_above_hull_meV_per_atom": 65, "magnetic_order": "ferromagnetic", "kind_of_order_is_decided_in_this_method": false}, "notes_on_the_results": {"notes": ["The plasma frequency is 4.52 eV along a, 3.91 along b and 3.83 along c, with a root mean square of 4.10.", "The resistivity times λ is 12.9 × 10⁻¹⁶ Ω m² along a, 16.5 along c and 16.7 along b, with a harmonic mean of 15.2.", "The mean plasma frequency is 3.06 eV for the majority spin and 2.72 eV for the minority spin, which add in squares. In these sums the two spins have 0.18 and 0.28 states per eV and atom, with root-mean-square velocities of 5.35 and 3.86 × 10⁵ m/s. With one relaxation time, the current's spin polarisation is 12%, in favour of the majority spin.", "The remaining notes are on the crystal's structure and ground state.", "The magnetic order is undecided, since the lowest states are too close to rank with confidence."]}, "run_times": {"this_property": ["r²SCAN single point with band energies, 3 runs (9 atoms, 648 k-points, spin-polarised): from 15 s (bands at 121 k-points) to 64 s (bands at 259 k-points) on 16 vCPUs, summing to 1.8 min.", "BoltzTraP2, band interpolation and Boltzmann transport, 2 runs (9 atoms, 11 bands): 10 s (121 irreducible k-points) and 10 s (259 irreducible k-points) on 4 vCPUs (AMD EPYC).", "Together these used 30 vCPU-minutes."]}}